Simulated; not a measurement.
{"formula": "C4H8N10O6", "space_group": "P-1", "property": "orbital make-up of the electronic states", "method": {"name": "r²SCAN+rVV10, with Löwdin's projections of the states", "program": "our DFT code", "known_error": "In our tests on 61 crystals, our DFT code and VASP agreed within 0.05 eV on a centre and 1 point on a share nine times in ten, but another choice of orbitals often changes a share by 10 to 60% of itself, and typically moves a centre by 0.1 eV, or by 0.3 for an early metal's d and 0.7 for a metal's p."}, "notes": ["Our DFT code projects the states on free atoms' orbitals, made orthogonal by Löwdin's method, and our own script averages over energy, so counts and shares are approximate.", "A shell's centre is the mean energy of the middle 80% of its filled states, over all its element's atoms, and its marks are the means around their 10% and 90% points. Its count includes its share of the bonds, so a formally empty shell has one too.", "Energies are from the valence-band top, and states are counted down to −12 eV. A shell may have gaps between its marks, so its centre is a mean and needn't be a level. Weight in a distant band can pull a mark far out, and the centre too.", "The shares of the highest filled and the lowest empty state are means over any states that are degenerate with them. Those within 0.3 eV can differ, since a flatter band nearby can outweigh that state.", "The rest of the states lies in shells that aren't named, such as most elements' outer s, or in no orbital, as between the atoms.", "The remaining notes are on the crystal's structure and ground state.", "In a crystal of molecules, the gap in r²SCAN+rVV10 was typically 35 to 45% narrower than by G₀W₀ in our tests."], "caution": "Some of these results are doubtful; see the notes after them.", "values": {"filled_shells": {"C 2p": {"electrons_per_atom": 2.4, "centre_eV": -5.6, "lower_mark_eV": -10.9, "upper_mark_eV": -0.7}, "H 1s": {"electrons_per_atom": 0.5, "centre_eV": -7.43, "lower_mark_eV": -8.4, "upper_mark_eV": -6.5}, "O 2p": {"electrons_per_atom": 4.3, "centre_eV": -3.63, "lower_mark_eV": -8.3, "upper_mark_eV": -0.8}, "N 2p": {"electrons_per_atom": 3.0, "centre_eV": -5.5, "lower_mark_eV": -9.0, "upper_mark_eV": -1.3}}, "shares_within_0.3_eV_of_the_valence_band_top_percent": {"O 2p": 39, "N 2p": 35, "C 2p": 25, "the rest": 1}, "shares_within_0.3_eV_of_the_conduction_band_bottom_percent": {"O 2p": 57, "N 2p": 39, "H 1s": 1, "the rest": 3}, "shares_of_the_highest_filled_state_percent": {"O 2p": 40, "N 2p": 38, "C 2p": 21, "the rest": 1}, "shares_of_the_lowest_empty_state_percent": {"O 2p": 56, "N 2p": 38, "H 1s": 2, "the rest": 3}}, "structure": {"cell": {"a": 7.334, "b": 8.425, "c": 9.801, "alpha": 72.76, "beta": 82.6, "gamma": 66.69}, "sites": [["C", "2i", 0.0195, 0.1595, 0.2238], ["C", "2i", 0.0386, 0.812, 0.6348], ["C", "2i", 0.0701, 0.7195, 0.9073], ["C", "2i", 0.2228, 0.5431, 0.9358], ["H", "2i", 0.2103, 0.6077, 0.3638], ["H", "2i", 0.2827, 0.4951, 0.233], ["H", "2i", 0.2809, 0.1187, 0.7051], ["H", "2i", 0.3432, 0.384, 0.4023], ["H", "2i", 0.4481, 0.5267, 0.3127], ["H", "2i", 0.4414, 0.1479, 0.7966], ["H", "2i", 0.4538, 0.9398, 0.8125], ["H", "2i", 0.4781, 0.9469, 0.3401], ["O", "2i", 0.0135, 0.2447, 0.86], ["O", "2i", 0.0389, 0.2407, 0.5641], ["O", "2i", 0.1766, 0.0329, 0.0598], ["O", "2i", 0.2669, 0.1656, 0.405], ["O", "2i", 0.3142, 0.7353, 0.4867], ["O", "2i", 0.3292, 0.8165, 0.6738], ["N", "2i", 0.0243, 0.205, 0.9895], ["N", "2i", 0.0905, 0.1998, 0.4486], ["N", "2i", 0.1625, 0.0154, 0.2015], ["N", "2i", 0.2351, 0.7861, 0.5939], ["N", "2i", 0.2922, 0.4393, 0.0657], ["N", "2i", 0.307, 0.4582, 0.8344], ["N", "2i", 0.3183, 0.5053, 0.3291], ["N", "2i", 0.4229, 0.2861, 0.0429], ["N", "2i", 0.4223, 0.0666, 0.7427], ["N", "2i", 0.4311, 0.2977, 0.9056]], "relaxed_in": "r²SCAN+rVV10", "starting_structure": "a measured one from the Crystallography Open Database"}, "ground_state": {"method": "r²SCAN+rVV10", "program": "our DFT code", "energy_above_hull_meV_per_atom": 534, "magnetic_order": "none"}, "notes_on_the_results": {"notes": ["What a shell has below the lowest energy that is counted, as in the 2s bands of N, O and F, is left out, so its count can be short. That limit may run through a band here, so the marks and centres of C 2p may depend on it.", "The remaining notes are on the crystal's structure and ground state.", "Another structure of this formula, in space group P2_1/c, made of separate C₄H₄O₄N₁₀ and H₂O groups, lies 147 meV per atom below the crystal."]}, "run_times": {"this_property": ["Our DFT code, r²SCAN+rVV10 single point with density of states (56 atoms, 48 k-points, 432-point k-mesh for the density of states): 1.7 min on 16 vCPUs (AMD EPYC)."]}}